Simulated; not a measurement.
{"formula": "BaAg2GeTe3Se", "space_group": "P1", "property": "infrared spectrum", "method": {"name": "r²SCAN+rVV10, from the harmonic vibrations at Γ and the Born charges, with the response to a field in r²SCAN", "program": "dft", "known_error": "In our tests of r²SCAN on 200 measured infrared and Raman lines of 41 crystals, half of the frequencies were within 1.6% and nine in ten within 7%, soft ones worst, but no intensity was compared with a measurement."}, "notes": ["By symmetry, the optical modes are 21A, seen in both Raman and infrared spectra.", "Only a few kinds of bond are examined in naming a mode's motion, so it may also stretch others.", "The lines are at their harmonic, transverse frequencies. Stability away from Γ wasn't calculated. Intensities are areas, averaged over directions and for a mole of the formula as it's written. A relative one has the largest as 100. Only the main shares of the kinetic energy are given.", "The remaining notes are on the crystal's structure and ground state.", "The ground state's two gaps alone don't show whether spin–orbit coupling has inverted the bands.", "r²SCAN+rVV10 puts Cu's and Ag's filled d levels too high, so such a compound's gap is typically 0.6 to 1.1 eV too narrow, and can close."], "caution": "Some of these results are doubtful; see the notes after them.", "structure": {"cell": {"a": 6.825, "b": 6.756, "c": 6.933, "alpha": 111.45, "beta": 115.03, "gamma": 101.36}, "sites": [["Ag", "1a", 0, 0, 0], ["Ag", "1a", 0.3755, 0.3842, 0.0703], ["Ba", "1a", 0.1557, 0.6787, 0.5018], ["Ge", "1a", 0.675, 0.1543, 0.5048], ["Te", "1a", 0.0327, 0.5321, 0.8976], ["Te", "1a", 0.3056, 0.2029, 0.4971], ["Te", "1a", 0.6387, 0.13, 0.1082], ["Se", "1a", 0.7021, 0.8171, 0.5259]], "relaxed_in": "r²SCAN+rVV10", "starting_structure": "a calculated one from the Open Quantum Materials Database"}, "values": {"infrared_active_lines": 21, "strongest_line_cm-1": null}, "ground_state": {"method": "r²SCAN+rVV10", "program": "dft", "energy_above_hull_meV_per_atom": 30, "magnetic_order": "none"}, "notes_on_the_results": {"notes": ["In r²SCAN+rVV10 the gap is only 0.08 eV, under our limit of 0.1 eV, below which the response to a field may not be converged. So the spectrum's numbers are only as calculated, and none but the number of lines counts as a value.", "The Born charges, as means over directions and each element's atoms, are 1.08 for Ag, 2.79 for Ba, 2.44 for Ge, −1.75 for Te and −2.14 for Se. A line's dipole needn't follow from the mean Born charges, since their principal values run from 0.53 to 1.59 for Ag, from 1.93 to 2.80 for Ge, from −2.41 to −1.20 for Te and from −2.92 to −1.58 for Se.", "The lowest frequency is too near zero to tell whether the crystal would distort, since for such a vibration a real one under 20 cm⁻¹ can't be told from an imaginary one.", "Spin–orbit coupling may invert the bands, and these values, which leave it out, could then be far off."]}, "run_times": {"this_property": ["r²SCAN+rVV10 finite-difference Γ-point phonons with their ground state, 2 runs (8 atoms): 4.8 min (180 k-points) and 16 min (648 k-points) on 16 vCPUs (AMD EPYC).", "r²SCAN DFPT permittivity and Born charges with their ground state (8 atoms, 180 k-points, 648-point k-mesh for the density and further k-points of its own for the field's response): 5.2 min on 16 vCPUs (AMD EPYC).", "Together these used 7.0 vCPU-hours."]}}